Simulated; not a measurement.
{"material": "amorphous SiO₂/largely crystalline HfO₂ with an oxide layer of 50% Be and 50% Zr", "family": "dipole layers between amorphous silica and largely crystalline hafnia", "design": {"dopant": "Zr", "codopant": "Be", "share": 50}, "added_cations_1e14_per_cm2": {"Be": 3.63, "Zr": 3.63}, "method": "Learned potentials made this structure. NEP89 quenched the two films, and PET-MAD relaxed them, and then, with every mass set to 25 u, melted the middle of the stack at 5000 K, held it at 3200 K for 4.5 ps, cooled it to 1400 K in 9 ps and then to 100 K, and relaxed it. r²SCAN at 500 eV (PAW, Γ point, dipole correction) then relaxed it for up to 12 steps, towards 0.12 eV/Å. Atoms tagged 0 stayed where the potentials put them, and those tagged 2 moved as one body. The undoped stacks' and crystalline oxides' values were calculated beforehand in the DFT code, with the same PAW files. A threshold shift is the vacuum step of a blank, which is the same stack with a layer of HfO₂, less this stack's.", "check_against_measurements": "This method missed its check: for six elements, differences between mean shifts were 0.32 V off, where 0.25 was allowed and predicting no change gives 0.44. That supports a large change's direction, and not its size. The other quantities are unchecked. No measured shift was compared for Be. No measured shift was compared for Zr.", "limits": "There is no silicon channel, gate metal or fixed charge, and the layer was put at the interface by hand. The potentials have no explicit long-range electrostatics. PET-MAD's energies favour large dipoles more than r²SCAN's do, so it probably exaggerates differences between layers. The slab's free faces can set its gap. The melt's height is fixed by an assumed volume for each oxide, which the added thickness mostly repeats.", "note": "This is one small glass. Its step scatters from glass to glass by 0.6 to 1.2 V, depending on the layer, so only the mean of many is a prediction. A state's shares are as the DFT code divides it among the atoms, and another division would give other shares.", "zero_of_the_shifts": "The blank only adds HfO₂ to HfO₂, which should shift nothing, yet its vacuum step lies 0.26 ± 0.05 V from that of the stack with no layer, for an unknown cause. So the zero of these shifts is unsure by about that much, and those from the blank were mostly more negative than the measured ones.", "threshold_shift_of_all_cells_V": {"mean": 0.034, "standard_error": 0.067, "cells": 128, "mean_from_the_stack_with_no_layer": 0.299}, "r2SCAN": {"vacuum_step_hafnia_less_silica_eV": -0.651, "slab_gap_eV": 4.282, "highest_filled_state_shares": {"O": 0.94, "Si": 0.01, "Hf": 0.03, "Be": 0.01, "Zr": 0.01}, "lowest_empty_state_shares": {"O": 0.32, "Si": 0.03, "Hf": 0.1, "Be": 0.0, "Zr": 0.55}, "threshold_shift_V": -0.942, "largest_force_left_eV_per_angstrom": 0.112, "dopants": {"Be": {"effective_coordination_number": 2.84, "oxygen_bond_angstrom": 1.54, "share_of_its_oxygens_on_Si": 0.4, "share_of_its_oxygens_on_Hf": 0.6}, "Zr": {"effective_coordination_number": 5.13, "oxygen_bond_angstrom": 2.069, "share_of_its_oxygens_on_Si": 0.3, "share_of_its_oxygens_on_Hf": 0.65}}, "Si_O_Si_bridges": 43, "oxygens_on_one_Si": 10, "O_O_bonds": 0}, "structure_from_the_learned_potentials": {"cell_angstrom": [10.5, 10.5, 28.0], "elements": "O O O Si O Si O Si O O O Si Si O Si O Si O O Si O O O Si Si O O O Si Si O Si O Si O Si O Si O Si O O Si O Si O O O O Si O O O O O O O O O O Si O Si O Si O O O O O Si O O O O O Hf O Hf Hf Hf Hf O O O O Hf O O Hf O O Hf O O Hf O O Hf O O O Hf O O O O Hf O Hf Hf O O O Hf O Hf O Hf O Hf O O Hf O O O O O O O O O O Hf Hf O Hf O Hf O O Hf O O Be O Zr O Zr Be O O Be O O Zr O Be O O O Zr O", "tags": "00010110010111000001011011011100011010101001101101001010110000110101000111112111221121212222221222112111212122122211121211122221211211212212211211111111111111111111", "positions_angstrom": [[5.747, 2.725, 7.5], [1.735, 3.892, 5.532], [0.318, 4.396, 7.678], [6.2, 3.142, 9.046], [6.294, 5.914, 7.36], [3.702, 4.76, 10.32], [2.834, 3.9, 11.421], [0.259, 4.372, 6.051], [9.318, 0.576, 5.27], [5.478, 9.583, 15.193], [5.131, 6.697, 5.265], [10.342, 8.816, 11.615], [1.002, 5.058, 8.99], [0.772, 2.166, 11.813], [8.843, 1.992, 5.93], [10.344, 5.91, 5.648], [7.461, 5.685, 8.462], [9.013, 8.357, 5.91], [1.593, 8.544, 7.634], [4.972, 7.565, 11.337], [6.5, 4.325, 5.31], [5.21, 8.567, 10.039], [8.022, 8.668, 14.377], [5.953, 2.95, 5.911], [1.312, 8.106, 9.152], [4.402, 8.301, 12.662], [3.918, 0.04, 8.497], [0.431, 4.22, 10.25], [1.211, 3.71, 11.583], [4.08, 8.89, 8.895], [9.634, 3.344, 5.44], [9.035, 6.769, 6.112], [1.346, 0.962, 8.302], [4.172, 0.162, 15.144], [8.643, 2.061, 11.957], [6.416, 5.857, 5.731], [0.358, 9.001, 10.076], [2.049, 9.017, 6.152], [6.575, 2.072, 10.244], [10.226, 0.905, 8.333], [7.403, 6.41, 9.891], [4.352, 7.884, 7.603], [3.193, 3.701, 6.26], [0.666, 6.629, 9.155], [7.931, 6.705, 11.388], [0.735, 9.336, 5.294], [2.806, 8.311, 9.751], [0.708, 4.641, 12.82], [9.304, 1.963, 7.499], [7.033, 1.807, 11.819], [8.743, 6.346, 7.685], [9.842, 10.011, 7.606], [6.49, 2.92, 12.924], [4.4, 3.028, 5.347], [10.013, 10.32, 12.129], [3.531, 5.275, 6.741], [4.953, 3.964, 9.691], [2.625, 5.025, 9.137], [7.236, 1.981, 5.595], [2.794, 10.474, 6.259], [9.833, 9.723, 6.006], [7.792, 6.409, 5.157], [9.961, 1.278, 11.433], [4.313, 6.137, 10.953], [3.943, 6.858, 6.367], [9.773, 1.089, 9.85], [7.516, 4.09, 8.78], [2.984, 9.97, 14.373], [2.828, 7.73, 5.554], [3.059, 2.506, 7.382], [2.815, 0.906, 7.612], [6.67, 0.306, 12.353], [0.31, 5.105, 17.265], [3.98, 8.11, 17.321], [5.696, 5.502, 18.754], [0.31, 10.232, 17.236], [0.36, 5.645, 22.413], [9.054, 8.079, 19.234], [7.678, 4.364, 14.176], [0.401, 1.33, 18.697], [2.111, 8.309, 21.308], [7.359, 5.646, 22.413], [6.943, 6.105, 14.478], [7.693, 5.438, 16.93], [7.36, 6.898, 20.829], [5.56, 2.796, 19.163], [9.109, 8.309, 21.311], [3.894, 2.781, 17.166], [7.358, 4.174, 21.025], [5.606, 3.058, 21.315], [0.358, 9.424, 21.025], [9.108, 4.498, 22.84], [7.361, 0.393, 22.419], [7.357, 1.647, 20.837], [9.858, 7.568, 16.957], [0.359, 0.392, 22.419], [5.614, 9.746, 22.84], [2.109, 4.496, 22.843], [9.088, 3.998, 17.549], [0.274, 2.568, 17.067], [7.362, 9.427, 21.022], [5.712, 8.046, 19.17], [7.392, 6.633, 18.713], [8.508, 5.395, 12.174], [5.604, 1.69, 22.792], [9.126, 0.302, 19.082], [2.107, 6.938, 22.781], [0.267, 6.601, 18.646], [5.609, 6.941, 22.783], [3.858, 5.645, 22.411], [8.408, 7.024, 15.506], [3.856, 4.172, 21.023], [9.107, 9.744, 22.843], [9.111, 1.688, 22.792], [2.168, 9.241, 17.302], [6.072, 3.691, 15.236], [5.666, 9.298, 17.47], [2.106, 1.686, 22.794], [9.039, 9.362, 17.655], [5.606, 4.5, 22.837], [3.848, 1.483, 18.701], [9.063, 5.48, 19.074], [2.133, 5.584, 18.87], [2.107, 3.055, 21.318], [0.359, 6.897, 20.828], [3.859, 6.898, 20.828], [2.112, 9.743, 22.838], [1.872, 8.079, 18.945], [9.112, 6.939, 22.785], [7.351, 2.842, 17.382], [2.204, 0.3, 18.81], [0.359, 1.645, 20.836], [2.084, 2.827, 19.093], [5.515, 0.264, 18.856], [9.107, 3.057, 21.317], [3.903, 6.606, 18.647], [3.856, 1.646, 20.836], [5.612, 8.309, 21.309], [9.6, 5.95, 14.38], [3.861, 0.393, 22.418], [3.864, 9.425, 21.025], [9.176, 2.772, 19.188], [7.34, 1.413, 18.755], [0.359, 4.172, 21.026], [7.279, 8.012, 17.131], [1.719, 4.903, 14.164], [9.158, 3.532, 15.323], [2.168, 4.116, 17.355], [3.857, 0.123, 16.797], [5.57, 3.989, 17.289], [5.572, 2.639, 14.239], [1.537, 3.846, 15.268], [7.41, 0.013, 17.217], [0.174, 3.201, 15.591], [2.612, 6.088, 14.01], [4.674, 1.512, 14.516], [2.387, 8.0, 13.929], [6.538, 7.404, 11.981], [9.918, 5.513, 12.993], [3.867, 5.276, 17.056], [8.995, 7.903, 11.499], [0.892, 8.099, 12.574], [6.42, 9.142, 13.44], [1.69, 8.142, 15.764]]}, "structure_after_r2SCAN": {"cell_angstrom": [10.5, 10.5, 28.0], "elements": "O O O Si O Si O Si O O O Si Si O Si O Si O O Si O O O Si Si O O O Si Si O Si O Si O Si O Si O Si O O Si O Si O O O O Si O O O O O O O O O O Si O Si O Si O O O O O Si O O O O O Hf O Hf Hf Hf Hf O O O O Hf O O Hf O O Hf O O Hf O O Hf O O O Hf O O O O Hf O Hf Hf O O O Hf O Hf O Hf O Hf O O Hf O O O O O O O O O O Hf Hf O Hf O Hf O O Hf O O Be O Zr O Zr Be O O Be O O Zr O Be O O O Zr O", "tags": "00010110010111000001011011011100011010101001101101001010110000110101000111112111221121212222221222112111212122122211121211122221211211212212211211111111111111111111", "positions_angstrom": [[5.747, 2.725, 7.5], [1.735, 3.892, 5.532], [0.318, 4.396, 7.678], [6.169, 3.176, 9.032], [6.294, 5.914, 7.36], [3.668, 4.799, 10.304], [2.771, 3.955, 11.398], [0.259, 4.372, 6.051], [9.318, 0.576, 5.27], [5.209, 9.888, 14.971], [5.131, 6.697, 5.265], [10.284, 8.912, 11.493], [0.977, 5.092, 8.981], [0.671, 2.263, 11.858], [8.843, 1.992, 5.93], [10.344, 5.91, 5.648], [7.461, 5.685, 8.462], [9.013, 8.357, 5.91], [1.593, 8.544, 7.634], [4.916, 7.623, 11.291], [6.5, 4.325, 5.31], [5.177, 8.608, 9.997], [7.946, 9.08, 14.359], [5.953, 2.95, 5.911], [1.276, 8.134, 9.148], [4.322, 8.352, 12.596], [3.918, 0.04, 8.497], [0.383, 4.23, 10.2], [1.139, 3.787, 11.563], [4.046, 8.902, 8.876], [9.634, 3.344, 5.44], [9.035, 6.769, 6.112], [1.346, 0.962, 8.302], [3.887, 0.454, 14.822], [8.535, 2.104, 11.919], [6.416, 5.857, 5.731], [0.283, 9.098, 9.949], [2.049, 9.017, 6.152], [6.509, 2.076, 10.183], [10.226, 0.905, 8.333], [7.348, 6.455, 9.847], [4.352, 7.884, 7.603], [3.193, 3.701, 6.26], [0.623, 6.66, 9.16], [7.864, 6.824, 11.325], [0.735, 9.336, 5.294], [2.77, 8.331, 9.748], [0.611, 4.822, 12.696], [9.304, 1.963, 7.499], [6.924, 1.892, 11.772], [8.743, 6.346, 7.685], [9.842, 10.011, 7.606], [6.33, 3.088, 12.754], [4.4, 3.028, 5.347], [9.954, 10.383, 12.079], [3.531, 5.275, 6.741], [4.919, 4.006, 9.663], [2.598, 5.077, 9.117], [7.236, 1.981, 5.595], [2.794, 10.474, 6.259], [9.833, 9.723, 6.006], [7.792, 6.409, 5.157], [9.883, 1.36, 11.428], [4.306, 6.166, 10.927], [3.943, 6.858, 6.367], [9.772, 1.164, 9.837], [7.516, 4.09, 8.78], [2.795, 10.212, 13.965], [2.828, 7.73, 5.554], [3.059, 2.506, 7.382], [2.815, 0.906, 7.612], [6.507, 0.415, 12.305], [-0.026, 5.486, 17.01], [3.649, 8.483, 17.044], [5.379, 5.889, 18.423], [-0.021, 10.628, 16.956], [-0.007, 6.045, 22.122], [8.684, 8.484, 18.95], [7.313, 4.678, 13.989], [0.049, 1.697, 18.42], [1.744, 8.709, 21.018], [6.991, 6.046, 22.122], [6.856, 6.54, 14.175], [7.465, 5.849, 16.603], [6.993, 7.298, 20.539], [5.209, 3.186, 18.865], [8.742, 8.709, 21.02], [3.538, 3.143, 16.894], [6.99, 4.574, 20.735], [5.239, 3.458, 21.024], [-0.009, 9.824, 20.735], [8.74, 4.898, 22.55], [6.993, 0.793, 22.128], [6.99, 2.047, 20.547], [9.659, 7.998, 16.765], [-0.008, 0.792, 22.129], [5.246, 10.146, 22.55], [1.742, 4.896, 22.552], [8.759, 4.388, 17.309], [-0.15, 2.925, 16.805], [6.994, 9.826, 20.731], [5.367, 8.422, 18.883], [7.065, 7.035, 18.431], [8.391, 5.5, 12.124], [5.237, 2.09, 22.501], [8.764, 0.69, 18.786], [1.74, 7.338, 22.49], [-0.051, 6.978, 18.412], [5.242, 7.341, 22.492], [3.49, 6.045, 22.12], [8.389, 7.335, 15.285], [3.488, 4.572, 20.732], [8.74, 10.144, 22.553], [8.743, 2.088, 22.501], [1.824, 9.614, 17.019], [5.632, 4.102, 14.93], [5.349, 9.661, 17.192], [1.739, 2.086, 22.503], [8.691, 9.773, 17.358], [5.239, 4.9, 22.546], [3.495, 1.846, 18.425], [8.717, 5.862, 18.81], [1.801, 5.969, 18.626], [1.74, 3.455, 21.027], [-0.009, 7.297, 20.537], [3.492, 7.298, 20.537], [1.744, 10.143, 22.548], [1.544, 8.465, 18.678], [8.744, 7.339, 22.494], [7.005, 3.257, 17.067], [1.862, 0.678, 18.527], [-0.008, 2.045, 20.545], [1.706, 3.202, 18.814], [5.152, 0.648, 18.554], [8.74, 3.457, 21.026], [3.572, 6.997, 18.373], [3.489, 2.046, 20.545], [5.244, 8.709, 21.018], [9.694, 6.517, 14.125], [3.494, 0.793, 22.128], [3.496, 9.825, 20.734], [8.79, 3.151, 18.918], [6.982, 1.821, 18.456], [-0.008, 4.572, 20.735], [6.991, 8.396, 16.861], [1.574, 5.162, 14.005], [8.893, 3.982, 14.98], [1.831, 4.495, 17.125], [3.487, 0.464, 16.455], [5.183, 4.356, 17.013], [5.27, 2.947, 13.977], [1.268, 4.142, 15.099], [7.053, 0.426, 16.932], [-0.134, 3.571, 15.36], [2.555, 6.267, 13.89], [4.38, 1.826, 14.241], [2.294, 8.177, 13.749], [6.492, 7.554, 11.865], [9.816, 5.679, 12.914], [3.506, 5.656, 16.799], [8.945, 7.996, 11.401], [0.912, 8.161, 12.307], [6.309, 9.251, 13.39], [1.424, 8.496, 15.477]]}, "run_times": ["melt and quench of 2 cells with the learned potential PET-MAD, 64 runs (164 atoms): 2,131 to 5,766 s each on 4 vCPUs (AMD EPYC, Intel Xeon).", "r²SCAN relaxation, 128 runs (164 atoms): 101 to 643 s each on 16 vCPUs (AMD EPYC, Intel Xeon).", "HSE06 single point, 4 runs (164 atoms): 531 to 794 s each on 16 vCPUs (AMD EPYC, Intel Xeon)."]}